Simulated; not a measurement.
{"step": "RhCl(CO)2* → RhCl(CO)* + CO*", "covered_by": "CH3*, 6 in the cell, or 5.9 a nm²", "face": "RhAl(110)", "about": "Part of a network of reactions for the thermal atomic layer deposition of RhAl on itself. The slab was cut from the crystal at rev-vdW-DF2's lattice (a = 2.990 Å), and is 6.4 Å thick, with its lowest 50% of atoms held and Al and Rh outermost. In rev-vdW-DF2 it had the lowest surface energy of 8 endings of 5 low-index faces that aren't polar, each in its smallest cell, at chemical potentials midway between those of the film's equilibria with its two neighbouring solids. In rev-vdW-DF2's tests of this slab with Cl, CO and an adatom, a finer k-mesh than the energies' moved an energy of adsorption by up to 0.04 eV (2.3%), a wider cell (where the site was the same) by 0.009 eV (0.5%), and more held layers by 0.06 eV (3.7%), where the percentages are of those energies' mean size.", "method": "Plane-wave PAW DFT in our DFT code. rev-vdW-DF2 made the structures and vibrations, from starts that learned potentials proposed, and r²SCAN+rVV10, optB88-vdW and RPBE are single points on those structures. optB88-vdW is close kin to rev-vdW-DF2, so their agreement shows little. RPBE has no dispersion, so it binds large fragments too weakly, to the slab and to each other. A star marks what is adsorbed. Energies are electronic, with no zero-point energy unless they say so. PET-MAD ran with D3 dispersion. The slab is Al32Rh32, with its lowest 32 atoms held, in a cell of 1.01 nm² by 25 Å, with a dipole correction. Its k-mesh is 2×2 shifted for structures and 3×3 for energies, which are extrapolated from a Gaussian smearing of 0.2 eV. Each energy had a search for lower electronic states. rev-vdW-DF2's also tested for a magnet, and the other methods have spin only where it found one. In a bond or a structure the slab's atoms are marked (s) and the layer's (l), and z is from the slab's highest atom under the layer alone. Atoms count as bonded within 1.22 times the sum of their covalent radii plus 0.1 Å, and hollows of different stacking aren't told apart. Wavenumbers are with the slab held still, so by the reduced mass the stretch of a bond to one of its atoms is too low, by up to about half where that atom is much the lighter. The layer is held still too, so the stretch of a heavy atom's bond to one of its light atoms can be several times too low. The layer's copies are spectators, and whatever the equation names is added to them. Every structure has that same count, which stay whole on the slab but are arranged anew, and its energy is taken against the layer alone, as its own search arranged it, which needn't be the lowest way. What is added can squeeze the spectators into the rest of a small cell, which can cost more than on a wide face at this coverage. Only a metal atom that is added, bare or in a complex, may bond to spectators, and not if one of its ligands is their like. Any other bond to one counts as another species, and so as another step. Whether such a layer would form, or last at a process's temperature, isn't tested here. Each reactant and product is at its lowest found, in a cell of its own with the whole layer. But RhCl(CO)2* was sought by landing the free molecule, so a lower form may lie behind a barrier. A path may pass through such a form, and the values still count from the given one.", "the_layer_alone_in_rev-vdW-DF2": {"copies_by_their_bonds": {"C to 1 Rh": 4, "C to 1 Al and 1 Rh": 2}}, "search": "The learned potential PET-MAD began 18 scans and 40 guesses with the bonds half made, tried tops in 64 further arrangements of the spectators, and refined the lowest. DFT tried 2 of its lowest paths, and a lower one may exist. Moves between sites, of the spectators too, are taken to be faster than the step.", "known_errors": ["Against 15 barriers of small molecules on Ru, Rh, Ir and NiAl, derived from measurements (three are those of functionals that match molecular beams, one of them RPBE), the mean absolute error was 0.41 eV (46% of the mean size) in rev-vdW-DF2, 0.50 (55%) in r²SCAN+rVV10, 0.35 (39%) in optB88-vdW and 0.16 (18%) in RPBE. On average rev-vdW-DF2 put the 7 from the gas 0.56 eV (77%) too low, the 5 splittings on the surface 0.29 eV (31%) too low and the 3 recombinations 0.28 eV (22%) too high. In rev-vdW-DF2, 29 differences between them of over 0.2 eV (0.87 on average) were 58% off, and 86% had the right sign. So rev-vdW-DF2 missed our pass mark (0.2 eV and 25%, with differences under 50% off and 85% right in sign). RPBE met it. Trends between faces are barely tested. No measured case had a halogen, a precursor or a large ligand, or was on Mo or a silicide.", "In all 26 whole reactions that were checked against tabulated enthalpies (of metal halides, carbonyls and RuO₄), all four methods put the way from the gaseous precursor to the film too far uphill, by a mean 1.6 to 1.9 eV a molecule (47% to 57% of the mean size). Their spread doesn't show this error, and how it's shared among the steps is unknown.", "That check is of clean faces. Among spectators only two values were checked, water's binding among O on Ru and CO's barrier to burning among O on Rh (with 0.44 of a layer, against the measured 0.5), and the mean absolute error was 0.18 eV (20% of the mean size) in rev-vdW-DF2, 0.33 (37%) in r²SCAN+rVV10, 0.18 (21%) in optB88-vdW and 0.27 (30%) in RPBE. These are too few for a pass.", "A lower arrangement may exist. A fragment that is no step's reactant has seldom had such a start.", "Of 161 random states and tops on covered faces, a search twice as long from another seed found one lower by over 0.1 eV for 29 (18%), by 1.12 eV at most, and only a higher one for 25. It found one for 1 of the 2 that had none.", "In 14 random cases with no spin in the narrower cells, VASP's r²SCAN+rVV10 gave the saddles' heights over their two ends within 0.008 eV of this program's on average (1.0% of their mean size), and 0.04 eV at worst."], "outcome": "The top is a saddle that was converged on DFT's forces, with a negative curvature along its mode. DFT relaxations from its two sides gave the structures before and after it. Those could stop at 0.05 eV/Å, so either may be a shelf and no true minimum.", "top_above_the_reactants_eV": {"covered": {"rev-vdW-DF2": 0.3, "r²SCAN+rVV10": 0.1, "optB88-vdW": 0.37, "RPBE": 0.37, "range": "0.27 eV, 95% of their mean size (0.27 eV without RPBE)"}, "clean": {"rev-vdW-DF2": 0.19, "r²SCAN+rVV10": 0.21, "optB88-vdW": 0.18, "RPBE": 0.19}}, "top_above_the_free_molecule_eV": {"covered": {"rev-vdW-DF2": -2.32, "r²SCAN+rVV10": -2.68, "optB88-vdW": -2.29, "RPBE": -0.32, "range": "2.36 eV, 124% of their mean size (0.39 eV without RPBE)", "signs": "agree"}, "clean": {"rev-vdW-DF2": -3.15, "r²SCAN+rVV10": -3.49, "optB88-vdW": -3.11, "RPBE": -1.68}}, "rise_of_the_top_from_the_clean_face_eV": {"rev-vdW-DF2": 0.83, "r²SCAN+rVV10": 0.81, "optB88-vdW": 0.82, "RPBE": 1.36, "range": "0.55 eV, 58% of their mean size (0.02 eV without RPBE)", "signs": "agree"}, "rates": {"about": "By transition-state theory, at kT/h over the highest in free energy of the top and the two sides, with no tunnelling, diffusion or count of equivalent paths. Where two fragments meet, a constant is per site, and is to be multiplied by both coverages. The adsorbate's atoms vibrate harmonically on a rigid slab, with imaginary modes and those under 50 cm⁻¹ raised to that, which understates the entropy of what is loosely bound. They leave out the layer's own vibrations and the entropy of its arrangements. The products apart have no energy here, so no rise to them is counted.", "°C": [200, 300, 400], "forward": {"rev-vdW-DF2_zero_point_change_to_the_top_eV": -0.01, "rev-vdW-DF2_prefactor_over_the_top_at_300_°C_per_s": "3.0e+12", "log10_rate_constant_per_s": {"rev-vdW-DF2": [9.3, 9.9, 10.3], "r²SCAN+rVV10": [11.5, 11.7, 11.8], "optB88-vdW": [8.6, 9.3, 9.8], "RPBE": [8.6, 9.3, 9.8], "range": [2.9, 2.4, 2.0], "range_without_RPBE": [2.9, 2.4, 2.0]}}, "from_the_gas": {"about": "Of an ideal gas that is trapped at every collision, and then either leaves or takes this step, on 15 sites a nm². It assumes a free way to where the path begins, which may be a ready hole in the layer, so the real chance may be orders of magnitude lower.", "collisions_per_site_and_s_at_10_Pa": [5800.0, 5300.0, 4900.0], "log10_chance_per_collision_if_the_way_in_is_free": {"rev-vdW-DF2": [0.0, 0.0, 0.0], "r²SCAN+rVV10": [0.0, 0.0, 0.0], "optB88-vdW": [0.0, 0.0, 0.0], "RPBE": [-3.3, -3.7, -4.0], "range": [3.3, 3.7, 4.0], "range_without_RPBE": [0.0, 0.0, 0.0]}}}, "in_rev-vdW-DF2": {"apart": {"RhCl(CO)2*": "Rh to 1 Al and 2 Rh; C to 1 Rh; Cl to 1 Al"}, "along_the_path": {"before": {"eV_against_the_top_on_the_structures_mesh": -0.36, "parting_Rh1–C4_Å": 2.01, "bonded": "Rh to 2 Al and 2 Rh; C to 1 Rh; Cl to 1 Rh"}, "top": {"eV_against_the_top_on_the_structures_mesh": 0.0, "parting_Rh1–C4_Å": 2.84, "bonded": "Rh to 2 Al and 2 Rh; C to 1 Rh; Cl to 1 Rh"}, "after": {"eV_against_the_top_on_the_structures_mesh": -0.05, "parting_Rh1–C4_Å": 3.07, "bonded": "Rh to 2 Al and 2 Rh; C to 1 Rh; Cl to 1 Rh"}}, "at_the_top": {"bonds_to_the_slab_Å": {"Rh1–Al(s)": [2.41, 2.51], "Rh1–Rh(s)": [2.74, 2.94], "C4–Rh(s)": [1.88], "Cl6–Rh(s)": [2.5]}, "own_bonds_Å": {"Rh1–C2": 1.9, "C2–O3": 1.15, "C4–O5": 1.17, "Rh1–Cl6": 2.33}, "bader_charge_e": -1.23, "bader_charges_e": {"Rh1": -0.4, "C2": 0.96, "O3": -1.1, "C4": 0.86, "O5": -1.13, "Cl6": -0.43}, "work_function_eV": {"the_layer_alone": 4.5, "with_it": 5.0}, "wavenumbers_cm-1": "24i 68 81 102 123 134 143 152 157 292 325 334 409 420 433 464 1900 1995", "to_the_nearest_spectators_Å": ["C4–H(l) 2.41", "Rh1–H(l) 2.50", "Cl6–H(l) 2.56"], "structure_Å": "Rh1 0.00 0.00 1.87; C2 -0.26 0.79 3.58; O3 -0.30 1.18 4.66; C4 -2.48 1.38 1.89; O5 -2.99 1.53 2.93; Cl6 1.73 -1.45 2.43; Al(s) -1.10 -1.24 -0.02; Al(s) 0.75 1.40 0.06; Rh(s) -1.94 1.29 0.09; Rh(s) 1.54 -1.20 -0.05; H(l) -0.75 2.93 2.51; H(l) -2.03 -1.39 2.29; H(l) 0.99 -3.89 2.33"}}, "doubts": ["The barrier to getting through the layer from the gas has no estimate here, and may be what limits this step.", "Some of these results are doubtful; see the notes after them."], "notes_on_the_results": {"doubts": ["On PET-MAD 7 of 56 starts of RhCl(CO)2* broke up, so it may split where it reaches the slab, as most of those starts put it in a ready hole in the layer. Its state is only the lowest that stayed whole.", "In rev-vdW-DF2 2 of 5 starts of RhCl(CO)2* on the clean face didn't stay as they were. The lowest of those became Rh(CO)2* + Cl*, 0.73 eV below the given state, which may be short-lived.", "On PET-MAD 31 of 112 starts of RhCl(CO)2* on the clean face broke up, so it may split as it lands. Its state is only the lowest that stayed whole."]}, "run_times": ["a search for a fragment's layers with the learned potential PET-MAD (120 atoms): 3,419 s on 16 vCPUs (AMD EPYC).", "anneals by molecular dynamics, and relaxations with a learned potential, and not DFT (88 atoms): 93 s on one shared H100.", "relaxations with a learned potential, and not DFT (88 atoms): 2 s on one shared H100.", "rev-vdW-DF2 relaxation of a slab in our DFT code, 5 runs (88 atoms): 100 to 249 s each on 16 vCPUs (AMD EPYC).", "rev-vdW-DF2 single point on a slab in our DFT code, with a search for lower electronic states, 4 runs (88 to 94 atoms): 44 to 735 s each on 16 vCPUs (Intel Xeon).", "a search for a fragment's poses with the learned potential PET-MAD (70 atoms): 886 s on 16 vCPUs (AMD EPYC).", "a search for a step's saddles with the learned potential PET-MAD, 2 runs (70 to 94 atoms): 1,008 to 2,013 s each on 16 vCPUs (AMD EPYC).", "a search for a fragment's poses among spectators with the learned potential PET-MAD (94 atoms): 845 s on 16 vCPUs (Intel Xeon).", "rev-vdW-DF2 search for a saddle and its ends in our DFT code, with the learned potential PET-MAD choosing the steps (94 atoms): 376 s on 16 vCPUs (AMD EPYC).", "r²SCAN+rVV10 single point on a slab in our DFT code, with a search for lower electronic states, 2 runs (88 to 94 atoms): 168 to 343 s each on 16 vCPUs (Intel Xeon).", "optB88-vdW single point on a slab in our DFT code, with a search for lower electronic states, 2 runs (88 to 94 atoms): 54 to 66 s each on 16 vCPUs (Intel Xeon).", "RPBE single point on a slab in our DFT code, with a search for lower electronic states, 2 runs (88 to 94 atoms): 41 to 43 s each on 16 vCPUs (Intel Xeon).", "rev-vdW-DF2 force constants of an adsorbate by finite differences in our DFT code (94 atoms): 600 s on 16 vCPUs (AMD EPYC)."]}